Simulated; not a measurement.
{"formula": "Hf2SnC", "space_group": "P6_3/mmc", "property": "relaxed structure and ground state", "method": {"name": "r²SCAN+rVV10", "program": "dft", "spin_orbit_shift_from": {"band gap": "r²SCAN+rVV10+SOC", "formation energy": "r²SCAN+rVV10+SOC"}, "in_general": "The crystal is relaxed with density functional theory in a plane-wave PAW code, using r²SCAN+rVV10, with spin. That is r²SCAN, a meta-GGA functional, with the nonlocal rVV10 term for dispersion forces. DFT starts from a learned potential's guess (PET-MAD or PET-OMat) where that lies near the starting structure, and from the starting structure too where the guess goes far. A few collinear magnetic orders are tried wherever a moment survives, and the relaxation keeps the starting symmetry unless such an order lowers it. All this is at 0 K, for perfectly ordered crystals, without zero-point energy, spin–orbit coupling or a Hubbard U.", "caveats": ["In tests, the formation energies of hafnium's oxides and nitrides differed by up to 0.07 eV per atom between programs that used the same functional."]}, "structure": {"cell": {"a": 3.317, "c": 14.398}, "sites": [["Hf", "4f", "1/3", "2/3", 0.5853], ["Sn", "2c", "1/3", "2/3", 0.25], ["C", "2a", 0, 0, 0]], "relaxed_in": "r²SCAN+rVV10", "starting_structure": "a calculated one from the Materials Project", "before_relaxation": {"space_group": "P6_3/mmc", "cell": {"a": 3.327, "c": 14.416}, "sites": [["Hf", "4f", "1/3", "2/3", 0.5844], ["Sn", "2c", "1/3", "2/3", 0.25], ["C", "2a", 0, 0, 0]]}}, "values": {"volume_Å3_per_atom": 17.15, "density_g_per_cm3": 11.8, "formation_energy_eV_per_atom": -0.874, "cohesive_energy_eV_per_atom": 7.01, "band_gap_eV": 0.0, "formation_energy_with_spin_orbit_eV_per_atom": -0.875, "band_gap_with_spin_orbit_eV": 0.0, "magnetic_order": "none"}, "notes_on_the_results": {"notes": ["Relaxed Hf₂SnC: space group P6_3/mmc, 8 atoms in the primitive cell, 17.15 Å³ per atom, 11.80 g/cm³", "Neighbours: Hf has 3 C at 2.28 Å, 3 Sn at 3.05 Å and 9 Hf (3 at 3.11 and 6 at 3.32 Å). Sn has 6 Hf at 3.05 Å and 6 Sn at 3.32 Å [anticuboctahedron]. C has 6 Hf at 2.28 Å [CHf₆ octahedron, angles 86 to 94°].", "Formation energy: −0.874 eV per atom, from hcp Hf (space group P6_3/mmc), grey Sn (space group Fd-3m) and graphite (space group P6_3/mmc).", "Magnetism: no moments. No lower state came from starting with parallel spins.", "Band gap (r²SCAN+rVV10): none, so it is a metal. The density of states at the Fermi level, averaged over about 0.1 eV, is 0.37 per eV per atom.", "In r²SCAN+rVV10 it is a metal with spin–orbit coupling and without it. The coupling raises the density of states at the Fermi level by 0.01 per eV per atom, to 0.38.", "In r²SCAN+rVV10 the coupling lowers the formation energy by 0.001 eV per atom, to −0.875."]}, "run_times": {"this_calculation": ["r²SCAN+rVV10 single point, 5 runs (8 atoms): from 5 s (363 k-points, light settings) to 10 s (900 k-points) on 4 vCPUs (AMD EPYC), summing to 37 s.", "r²SCAN+rVV10 relaxation, 2 runs (8 atoms): 12 s (900 k-points, 5 steps) and 14 s (363 k-points, 6 steps) on 16 vCPUs.", "r²SCAN+rVV10 single point with band energies (8 atoms, 432 k-points, bands at 150 k-points): 14 s on 16 vCPUs (AMD EPYC).", "r²SCAN+rVV10 single point with density of states (8 atoms, 162 k-points, 1,296-point k-mesh for the density of states): 9 s on 4 vCPUs (AMD EPYC).", "r²SCAN+rVV10+SOC single point with density of states (8 atoms, 162 k-points, 1,296-point k-mesh for the density of states): 34 s on 16 vCPUs (Intel Xeon).", "Together these used 23 vCPU-minutes."]}}